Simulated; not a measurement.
{"formula": "Ba3Sc2O7", "space_group": "I4/mmm", "property": "relaxed structure and formation energy", "method": {"name": "r²SCAN", "program": "dft", "known_error": "On oxides and halides in our tests, it missed measured formation enthalpies by 0.07 eV per atom and volumes by 1% on average. Its competing phases and elements may have used any of our builds. Put on one zero, their energies agreed within 0.13 meV per atom in nine of ten, but about one magnetic run in fifty ended in another state."}, "notes": ["A learned potential took the relaxation's first steps, and DFT finished it. No distortion of lower symmetry was looked for, except any that an order of spins or orbitals brings, so the crystal may be unstable against one.", "The hull is built from a list of measured and predicted phases of these elements, in the same method. Most of those were relaxed by a learned potential and then loosely by DFT, which in a few left the potential's cell as it was.", "In our tests the cohesive energies of 22 transition metals missed by 0.4 eV per atom on average, and a compound carries its elements' errors in proportion.", "The states at the Fermi level are averaged over about 0.1 eV.", "A label such as Ba1 counts that element's sites, in the structure's order.", "The formation energy is relative to bcc Ba, hcp Sc (ferromagnetic in r²SCAN, unlike the real metal; the moments lower that metal by about 40 meV per Sc atom) and O₂ molecules.", "Our list of phases has no other structure of this formula, so none was compared.", "r²SCAN can give a metal moments that are too large, or that the real one lacks, and can choose the wrong order."], "caution": "Some of these results are doubtful; see the notes after them.", "structure": {"cell": {"a": 4.179, "c": 21.649}, "sites": [["Ba", "2a", 0, 0, 0], ["Ba", "4e", 0, 0, 0.1832], ["Sc", "4e", 0, 0, 0.4031], ["O", "2b", 0, 0, 0.5], ["O", "4e", 0, 0, 0.3058], ["O", "8g", 0, 0.5, 0.096]], "relaxed_in": "r²SCAN", "before_relaxation": {"source": "a calculated one from the Alexandria database", "space_group": "I4/mmm", "cell": {"a": 4.215, "c": 21.943}, "sites": [["Ba", "2a", 0, 0, 0], ["Ba", "4e", 0, 0, 0.1831], ["Sc", "4e", 0, 0, 0.4034], ["O", "2b", 0, 0, 0.5], ["O", "4e", 0, 0, 0.306], ["O", "8g", 0, 0.5, 0.0962]]}}, "values": {"formation_energy_eV_per_atom": -3.022, "energy_above_hull_meV_per_atom": 81, "cohesive_energy_eV_per_atom": 5.86, "band_gap_eV": 0.0, "states_at_fermi_level_per_eV_per_atom": 0.63, "unenhanced_sommerfeld_coefficient_mJ_per_K2_per_mol_of_atoms": 1.49, "density_g_per_cm3": 5.39, "volume_Å3_per_atom": 15.75, "magnetic_order": "ferromagnetic", "kind_of_order_is_decided_in_this_method": false, "net_moment_μB_per_formula_unit": 2.0, "dimensions_of_bonding": 3, "is_polar": false, "nearest_neighbours_Å": {"Sc–O": 2.09, "Ba–O": 2.65}, "neighbours": {"Ba1": "12 O (8 at 2.95 and 4 at 2.96 Å) [BaO₁₂ cuboctahedron]", "Ba2": "9 O (1 at 2.65, 4 at 2.82 and 4 at 2.96 Å)", "Sc": "6 O (4 at 2.09, 1 at 2.10 and 1 at 2.11 Å) [ScO₆ octahedron]", "O1": "2 Sc at 2.10 Å (180° apart) and 4 Ba at 2.96 Å", "O2": "1 Sc at 2.11 Å and 5 Ba (1 at 2.65 and 4 at 2.96 Å)", "O3": "2 Sc at 2.09 Å (179° apart) and 4 Ba (2 at 2.82 and 2 at 2.95 Å)"}, "shortest_distances_of_other_pairs_Å": {"Ba–Sc": 3.5, "Ba–Ba": 3.97}, "lowest_mixture_of_other_formulas": [{"formula": "Ba3Sc4O9", "space_group": "R-3", "share_of_atoms": 0.444, "formation_energy_eV_per_atom": -3.522, "structure_is_by_analogy": true}, {"formula": "Ba3Sc2O6", "space_group": "I4/mmm", "share_of_atoms": 0.306, "formation_energy_eV_per_atom": -3.325, "structure_is_from": "OQMD"}, {"formula": "BaO2", "space_group": "I4/mmm", "share_of_atoms": 0.25, "formation_energy_eV_per_atom": -2.087, "structure_is_from": "the Materials Project"}], "energy_above_that_mixture_meV_per_atom": 81}, "notes_on_the_results": {"notes": ["Through its 12 O, Ba1 shares faces with 6 Ba and 8 Sc, and corners with 12 Ba. Through its 9 O, Ba2 shares faces with 5 Ba and 4 Sc, edges with 4 Ba, and corners with 8 Ba and 1 Sc. Through its 6 O, Sc shares faces with 8 Ba, and corners with 1 Ba and 5 Sc (Sc–O–Sc 179 to 180°).", "The relaxed crystal is itself among the listed phases, one from Alexandria.", "The magnetic order is undecided, since the lowest states are too close to rank with confidence.", "The crystal's carriers and moments are those of holes in its anions' p bands. A functional without exact exchange spreads such holes too far, and so can a hybrid on the same symmetric structure. A real crystal would probably trap them, on single anions or in bonds between two, and not be a magnetic metal."]}, "run_times": {"relaxation_and_ground_state": ["The learned potential PET-MAD, first guess at the structure, which DFT may not use (12 atoms): 13 s on 4 vCPUs (AMD EPYC).", "r²SCAN single point, 32 runs: from 6 s (12 atoms, 64 k-points, spin-polarised) to 33 s (12 atoms, 128 k-points, spin-polarised, light settings) on 4 vCPUs, summing to 11 min.", "r²SCAN single point (24 atoms, 288 k-points, spin-polarised): 29 s on 16 vCPUs (AMD EPYC).", "r²SCAN relaxation (12 atoms, 243 k-points, spin-polarised, 6 steps): 30 s on 4 vCPUs (Intel Xeon 6975P-C).", "r²SCAN relaxation (24 atoms, 288 k-points, spin-polarised, 5 steps): 20 s on 16 vCPUs (AMD EPYC).", "r²SCAN single point, 9 runs (24 atoms, 64 k-points, spin-polarised, light settings): 29 s to 2.6 min each on 4 vCPUs, summing to 12 min.", "r²SCAN single point with band energies (12 atoms, 576 k-points, bands at 106 k-points, spin-polarised): 12 s on 16 vCPUs (AMD EPYC).", "r²SCAN single point with band energies (12 atoms, 576 k-points, bands at 3 k-points, spin-polarised): 27 s on 4 vCPUs (Intel Xeon 6975P-C).", "Together these used 1.8 vCPU-hours."]}}